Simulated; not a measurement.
{"formula": "In2Se3", "space_group": "Imm2", "property": "point defect", "of": {"defect": "Mg on In's site"}, "method": {"name": "DD-RSH-CAM supercell at one k-point, with the atoms held where r²SCAN+rVV10 left them after a search in PBEsol, and corrected for its size", "program": "VASP 6.6.1, with our DFT code for the band gap and the permittivities, and pydefect 0.10.1 for the correction", "known_error": "Four deep acceptors' levels were 0.4 to 1.2 eV deeper than measured."}, "notes": ["Charges from +1 to −1 were calculated, in a supercell of 50 atoms whose images lie 12.3 Å apart. There, at one mean-value k-point, away from Γ, VASP relaxed eight defect structures with PBEsol, and then, with r²SCAN+rVV10, the best at each charge that the defect held. A relaxation stops, often at its first step in the second functional, once it is predicted to gain under 4 meV more in the first or 8 meV in the second, and that gain is counted. One that runs out of steps may have up to 50 meV left. The size correction (after Kumagai and Oba) uses a static permittivity of 9.5 to 16.2 by axis.", "Only the nearest neighbours are listed, so longer bonds may be left out."], "caution": "The crystal's structure or ground state is in some doubt; see the notes after the results.", "structure": {"cell": {"a": 4.084, "b": 12.31, "c": 5.777}, "sites": [["In", "4d", 0, 0.1584, 0], ["Se", "2a", 0, 0, 0.2767], ["Se", "4d", 0, 0.3473, 0.2102]], "relaxed_in": "r²SCAN+rVV10", "starting_structure": "a guess, made by putting other elements into another crystal's structure, and relaxing or resizing it with learned potentials"}, "values": {"host_band_gap_eV": 1.45, "stable_charges": [0, -1], "further_charges_may_be_stable": true, "transition_levels": [{"charges": "0/-1", "above_valence_band_eV": 0.55, "below_conduction_band_eV": 0.9}]}, "ground_state": {"method": "r²SCAN+rVV10", "program": "our DFT code", "energy_above_hull_meV_per_atom": 14, "magnetic_order": "none"}, "notes_on_the_results": {"notes": ["VASP then ran DD-RSH-CAM on three of the defect's structures and on the perfect cell, with the atoms held. Those are the states that were stable in r²SCAN or might become so, and the hybrid hasn't tested any other charge. The valence-band top is the perfect cell's highest level, moved by r²SCAN's step from its k-point to the true top, and the gap of 1.5 eV is DD-RSH-CAM's by our DFT code. DD-RSH-CAM's share of exact exchange falls from 100% at short range to 14% at long range, which is the inverse of the crystal's electronic permittivity, and is half way between at 0.4 Å.", "As the Fermi level rises through the gap, the defect's charge goes from 0 to −1. (0/−1) lies 0.55 eV above the valence-band top and 0.90 eV below the conduction-band bottom. No positive state was found to be stable in the gap (but no starting structure put a second hole into the first one's distortion).", "Counting from the valence-band top, the study from r²SCAN+rVV10's energies, in HSE06's gap of 1.1 eV, has (0/−1) at 0.52 eV. That puts (0/−1) 0.61 eV below HSE06's conduction-band bottom. That study's energy at a charge of 0 isn't plain r²SCAN's, whose self-interaction tends to spread a carrier. The trapped hole's energy is taken from its orbital, as calculated in the same structure without that carrier.", "At a charge of −1, it has 4 Se at 2.48 to 2.61 Å, where In had 4 Se at 2.52 to 2.64 Å. At a charge of 0, with one unpaired electron and 56% of the atoms' spin on one Se, it has 4 Se at 2.56 to 2.59 Å, where In had 4 Se at 2.52 to 2.64 Å.", "With self-interaction taken out, the study in r²SCAN traps a hole 0.52 eV from the valence-band top, at a charge of 0. Methods can differ by half an eV or more on such a carrier, even on one structure.", "The remaining notes are on the crystal's structure and ground state.", "The crystal lies 14 meV per atom above another structure of this formula, one built by analogy with a form of In₂S₃, in space group I4_1/amd.", "Another structure of this formula, a measured one (COD 2106380) in space group P6_1, lies 10 meV per atom below the crystal.", "At its size, the gap in r²SCAN+rVV10 is typically 20 to 40% too narrow, by our tests, and can be under half the real one."]}, "run_times": {"this_property": ["Our DFT code, r²SCAN DFPT permittivity and Born charges with their ground state (5 atoms, 243 k-points, further k-points of its own for the field's response): 41 s on 16 vCPUs (AMD EPYC).", "Our DFT code, RPA@r²SCAN dielectric matrix at one q-point with its ground state (5 atoms, 9 k-points, 1,303 empty bands, 150 eV screening cutoff): 47 s on 16 vCPUs (Intel Xeon).", "Our DFT code, DD-RSH-CAM single point (5 atoms, 135 k-points): 85 s on 16 vCPUs (Intel Xeon).", "Our DFT code, DD-RSH-CAM's screened stand-in single point with band energies (5 atoms, 135 k-points, bands at 1 k-point): 67 s on 16 vCPUs (Intel Xeon).", "Our DFT code, r²SCAN single point, 2 runs (5 atoms): 4 s (64 k-points) and 12 s (243 k-points) on 4 vCPUs.", "Our DFT code, r²SCAN single point with band energies, 2 runs (5 atoms, 144 k-points): 8 s (bands at 8 k-points) and 21 s (bands at 163 k-points) on 4 vCPUs.", "Our DFT code, HSE06 single point with band energies (5 atoms, 135 k-points, bands at 1 k-point): 65 s on 16 vCPUs (Intel Xeon).", "Our DFT code, r²SCAN single point with band energies (5 atoms, 135 k-points, bands at 4 k-points): 9 s on 4 vCPUs (Intel Xeon).", "Our DFT code, r²SCAN DFPT Γ-point phonons, permittivity and Born charges with their ground state (5 atoms, 243 k-points, further k-points of its own for the field's response): 67 s on 16 vCPUs (Intel Xeon).", "pydefect, finite-size charge corrections, 12 runs: 2 to 3 s each on 4 vCPUs, summing to 29 s.", "Its runs, timed or not, include those on the perfect crystal, and the semilocal search for the defect's structures."]}}